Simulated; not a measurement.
{"formula": "SrCu2O3", "space_group": "Cmmm", "property": "magnetic ordering temperature, exchange couplings and magnons", "method": {"name": "r²SCAN linear response, with a classical Monte Carlo", "program": "The DFT code and UppASD 6.0.2"}, "notes": ["The spins are turned slightly, with all the electrons free to relax, and the energy is mapped on E = −Σ J e·e over pairs of unit vectors, so a positive J favours parallel spins.", "The Curie–Weiss temperature is much rougher than an ordering temperature, and can have the wrong sign where couplings compete.", "A coupling's neighbours are the number of such pairs that an atom of its first site has, on average.", "With the same couplings, quantum spins S would have mean-field and Curie–Weiss temperatures (S + 1)/S times as large as these classical ones.", "The remaining notes are on the crystal's structure and ground state.", "The measured crystal that matches it was made under high pressure, and may be only metastable at normal pressure.", "r²SCAN can choose the wrong magnetic order, or give one to a crystal that really has none."], "caution": "Some of these results are doubtful; see the notes after them.", "structure": {"cell": {"a": 3.919, "b": 11.526, "c": 3.504}, "sites": [["Sr", "2a", 0, 0, 0], ["Cu", "4j", 0, 0.3347, 0.5], ["O", "2c", 0.5, 0, 0.5], ["O", "4j", 0, 0.1704, 0.5]], "relaxed_in": "r²SCAN", "starting_structure": "a measured one from the Crystallography Open Database"}, "values": {"neel_temperature_K": null, "mean_field_temperature_K": 484, "curie_weiss_temperature_K": -313, "model_keeps_the_order": true, "magnon_bandwidth_meV": 409, "fastest_magnon_speed_km_per_s": 220, "mean_spins_with_what_they_induce_μB": {"Cu": 0.66}, "chief_couplings": [{"pair": "Cu–Cu", "distance_Å": 2.77, "neighbours": 2, "spins": "half opposed", "J_meV": 3.9}, {"pair": "Cu–Cu", "distance_Å": 3.5, "neighbours": 2, "spins": "opposed", "J_meV": -0.49}, {"pair": "Cu–Cu", "distance_Å": 3.81, "neighbours": 1, "spins": "opposed", "J_meV": -12.5}, {"pair": "Cu–Cu", "distance_Å": 3.92, "neighbours": 2, "spins": "opposed", "J_meV": -43.0}, {"pair": "Cu–Cu", "distance_Å": 5.47, "neighbours": 2, "spins": "parallel", "J_meV": 8.3}, {"pair": "Cu–Cu", "distance_Å": 8.72, "neighbours": 2, "spins": "opposed", "J_meV": -3.8}]}, "ground_state": {"method": "r²SCAN", "program": "dft", "energy_above_hull_meV_per_atom": 8, "magnetic_order": "antiferromagnetic"}, "notes_on_the_results": {"notes": ["In this calculation it is an insulator.", "All of one atom's couplings add up to: Cu +125 meV. In such a sum each counts as positive where it favours this order. The model fades them out between 7 and 14 Å, and each sum is of the faded ones, though the chief couplings are given whole. In the model, parallel spins lie 103 meV per spin above this order, with the structure held.", "This order isn't quite stable in the model, but cooling it in UppASD finds nothing that is lower by a thousandth of its energy.", "In a classical Monte Carlo (UppASD) it orders at 62 K, against 484 K in mean field. In two directions or three the order has next to no stiffness against a slow twist, since its couplings are weak there, or cancel. The Monte Carlo's figure then rests on what little holds the order together, and on the shape of the sample that was simulated, so it isn't given as a value. Whether and where the real crystal orders would also depend on quantum fluctuations and on the anisotropy, which is left out.", "The magnons are from linear spin-wave theory without anisotropy. The long waves' speed in the slowest direction couldn't be settled.", "The response is on a k-mesh of 147 points, with a smearing of 0.05 eV.", "On Cu, r²SCAN's magnons are probably too high, as Sr₂CuO₂Cl₂'s are by nearly half.", "The remaining notes are on the crystal's structure and ground state.", "Without a U, the gap in r²SCAN of a compound with moments on an open d shell can be several times too narrow."]}, "run_times": {"this_property": ["r²SCAN single point (12 atoms, 100 k-points, spin-polarised, light settings): 13 s on 4 vCPUs (AMD EPYC).", "r²SCAN single point with exchange couplings (12 atoms, 147 k-points, spin-polarised): 2.4 min on 16 vCPUs (Intel Xeon).", "UppASD, classical Heisenberg Monte Carlo temperature scan with the model's ground state and spin waves (4 spins and 564 couplings per cell, supercells of some thousands of spins): 4.3 min on 2 vCPUs (AMD EPYC).", "Together these used 48 vCPU-minutes."]}}